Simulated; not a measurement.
{"formula": "Cs4KNaSb2", "space_group": "P-6m2", "property": "Mössbauer parameters", "of": {"nucleus": "121Sb"}, "method": {"name": "r²SCAN+rVV10", "program": "dft", "known_error": "In our tests its isomer shifts missed 16 measured ones by 0.5 mm/s on average, and its quadrupole couplings missed 83 measured ones of various elements, three of them Sb's, by 10% in the median."}, "notes": ["The parameters are for atoms at rest. Velocities are for the γ ray of 37.13 keV. The coupling is eQVzz, for the ground level's tabulated quadrupole moment Q of −543 mb (Stone, IAEA, INDC(NDS)-0833, 2021). A site's number counts its element's sites in the structure's order.", "The isomer shift is against InSb, from the density at the nucleus by a straight line that is fitted to the measured shifts of 16 sites. In our tests that line put InSb itself at +0.47 mm/s, and not at zero. How well it ranks similar crystals hasn't been tested.", "Spin–orbit coupling is left out, which can move the gradients at and beside Sb. In our tests it moved some heavy elements' by next to nothing, and Bi's in Bi₂Se₃ by over half.", "The remaining notes are on the crystal's structure and ground state.", "Without spin–orbit coupling, a narrow gap in r²SCAN+rVV10 of a compound of Sb, Te, Hg or Tl can be too wide as well as too narrow."], "values": {"sites": {"Sb1": {"isomer_shift_mm_per_s": 0.97, "quadrupole_coupling_mm_per_s": -1.95, "Vzz_1e21_V_per_m2": 4.45, "asymmetry": 0, "Vzz_axis": "along c"}, "Sb2": {"isomer_shift_mm_per_s": 0.71, "quadrupole_coupling_mm_per_s": 3.55, "Vzz_1e21_V_per_m2": -8.11, "asymmetry": 0, "Vzz_axis": "along c"}}, "mean_isomer_shift_mm_per_s": 0.84}, "structure": {"cell": {"a": 5.997, "c": 12.056}, "sites": [["Cs", "2g", 0, 0, 0.3358], ["Cs", "2h", "1/3", "2/3", 0.1654], ["K", "1e", "2/3", "1/3", 0], ["Na", "1f", "2/3", "1/3", 0.5], ["Sb", "1a", 0, 0, 0], ["Sb", "1d", "1/3", "2/3", 0.5]], "relaxed_in": "r²SCAN+rVV10", "starting_structure": "a calculated one from the Open Quantum Materials Database"}, "ground_state": {"method": "r²SCAN+rVV10", "program": "dft", "energy_above_hull_meV_per_atom": 20, "magnetic_order": "none"}, "notes_on_the_results": {"notes": ["By Löwdin's projections, Sb1's valence shell holds 1.64 s and 4.18 p electrons, of which the p orbital along the axis of Vzz holds 1.36 electrons, and the two across it 1.41 each on average; Sb2's valence shell holds 1.66 s and 4.09 p electrons, of which the p orbital along the axis of Vzz holds 1.38 electrons, and the two across it 1.35 each on average. These counts move charge from anions to cations, so they compare only between sites with like neighbours, and to about 0.03 electron. In our tests an imbalance of under 0.2 electron followed the gradient poorly. In a few test crystals an s electron was worth about −19 mm/s of shift, and a p electron +1."]}, "run_times": {"this_property": ["r²SCAN+rVV10 single point with electric field gradients (8 atoms, 147 k-points): 24 s on 4 vCPUs (Intel Xeon).", "r²SCAN+rVV10 single point (8 atoms, 147 k-points): 33 s on 4 vCPUs (Intel Xeon).", "Together these used 3.8 vCPU-minutes."]}}